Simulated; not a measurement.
{"property": "adsorption energy", "adsorbate": "SF4", "adsorbate_name": "sulfur tetrafluoride", "adsorbate_formula": "F4S", "surface": "Ir(111), with a quarter layer of O in fcc hollows (2×2)", "series": ["Adsorption of fluorinating gases on Ir(111), with a quarter layer of O in fcc hollows (2×2), changing the gas", "Adsorption of compounds of S on Ir(111), with a quarter layer of O in fcc hollows (2×2), changing the ligands", "Adsorption of the compounds MF4 on Ir(111), with a quarter layer of O in fcc hollows (2×2), changing the central atom M"], "definition": "The energy of the slab with one adsorbate, less those of the relaxed clean slab and the free adsorbate, so that a negative one means binding. It has no zero-point, thermal or spin–orbit term.", "method": "Plane-wave PAW DFT, with a dipole correction and Gaussian smearing of 0.2 eV, extrapolated to none. r²SCAN+rVV10 relaxed the slabs at a cutoff of 570 eV with a shifted 2×2 mesh, and their energies are single points with a shifted 3×3 mesh. rev-vdW-DF2 and vdW-DF2 each relaxed the lowest structure and its references again, with no search of its own (so a looser form may be lower in it) and with the slab scaled to its own lattice, at 510 eV (570 for vdW-DF2). The free adsorbate is in a box, at Γ with 0.01 eV of smearing. The DFT code's cutoffs are the middle of a smooth edge, and its single points have its search for lower electronic states. The slab's runs have no spin.", "slab": "The slab was cut from the bulk crystal, with 4 atomic layers. The lowest 2 are held at the bulk's places. Its cell has 64 Ir and 4 O, and one adsorbate on one side, which is 0.98 per nm².", "search": "The learned potential PET-MAD with D3 and another learned potential proposed poses from 208 starts and 48 further moves. DFT took a few steps in 11 trials, and went on to relax 5. The search was for the whole molecule, and didn't look for its reactions, whose products may lie much lower. Starts were put in contact, so a barrier may lie between the gas and a structure here.", "known_errors": "This sort of face wasn't checked against measurements. On others r²SCAN+rVV10 mostly bound small adsorbates too strongly, with mean errors of 23% for atoms, radicals and CO on bare metals, 31% for other molecules there and 41% on bare conducting compounds. Against the RPA on its own structures, on Cu, Ru, Mo and TiN, r²SCAN+rVV10 bound molecules more strongly by 0.42 eV on average (44%, in 38 cases), and atoms and radicals by 0.45 eV (12%, in 17). rev-vdW-DF2 did so by 21% and 13%. In 70 random cases, two searches that were at least as thorough as this one differed by over 0.05 eV in five (by up to 1.2 eV, or about 50%), and in a sixth only one of them found a minimum with the molecule whole. So a lower structure is missed in a few per cent or more. In 25 cases, 1.3 to 2 times the area moved the energy by 0.02 eV on average (1%), and 0.19 at most. On ten metallic faces two more held layers moved CO's and O's energies by 0.06 eV on average (2%), and by 0.13 at most. ", "adsorption_energy_eV": {"r²SCAN+rVV10": -0.82, "rev-vdW-DF2": -0.38, "vdW-DF2": -0.33}, "agreement": "The 3 functionals agree on the sign. They span 0.49 eV, or 60% of r²SCAN+rVV10's value.", "lower_product_from_another_start": {"about": "So in r²SCAN+rVV10 the whole adsorbate is at best metastable. The barrier to this wasn't calculated and may be high, and other products may lie lower.", "binding": "It is split into F2OS (with O from the slab, bonded to the surface's Ir) and 2 × F (bonded to the surface's Ir). Within the adsorbate 2 S–F bonds opened. Within the slab 3 Ir–O bonds opened.", "energy_from_the_same_zero_eV": {"r²SCAN+rVV10": -2.18, "rev-vdW-DF2": -1.66, "vdW-DF2": -1.4}}, "log10_of_the_desorption_rate_per_s": {"about": "Only an estimate, which takes the binding energy for the barrier. Its prefactor of 1e16 per second is assumed, and could be off by two or three powers of ten. Each 0.1 eV of error in the energy is about another, and r²SCAN+rVV10 mostly binds too strongly, so the true rate is probably higher, and may lie outside the range. A reaction may come first.", "150 °C": {"r²SCAN+rVV10": 6, "range_over_the_functionals": [6, 12]}, "300 °C": {"r²SCAN+rVV10": 9, "range_over_the_functionals": [9, 13]}}, "in_r²SCAN+rVV10": {"geometry": {"about": "A bond here is a distance within 0.4 Å of the sum of two covalent radii, or 0.3 Å with H.", "binding": "Its S is bonded to 1 Ir of the surface.", "bonds_to_the_surface": {"adsorbate S (which had bonds to 4 F) to surface Ir": {"ang": [2.23], "bond_index_ICOBI": [0.61]}}, "height_of_its_lowest_S_over_the_outermost_O_ang": 1.26, "its_most_changed_bonds_free_and_adsorbed_ang": {"S–F": [[1.663, 1.645], [1.662, 1.646], [1.562, 1.57], [1.562, 1.568]]}, "largest_move_in_the_slab_but_for_H_ang": {"Ir": 0.29}, "shortest_distance_to_its_periodic_images_ang": 7.59}, "parts_of_the_energy_eV": {"straining_the_slab": 0.41, "straining_the_adsorbate": 0.08, "joining_the_two_in_those_shapes": -1.31}, "rVV10's_term_within_the_whole_eV": -0.42, "bader_charges_e": {"net_on_the_adsorbate's_atoms": -0.09, "at_its_closest_bonds_before_and_after": {"adsorbate S (which had bonds to 4 F)": [2.69, 2.6], "surface Ir": [-0.06, 0.01]}}, "dipole_of_the_free_adsorbate_debye": 0.59, "work_function_clean_and_covered_eV": [5.76, 5.71], "d_band_centre_of_the_clean_site_from_the_fermi_level_eV": {"Ir": -2.27}, "vibrations": {"about": "Harmonic and unscaled. The slab is fixed but for atoms bonded to the adsorbate (unless 6.5 or more times as heavy as their partner), so some modes are partly the slab's. The zero-point change is with all of it fixed. The adsorbed list has only modes with over 12% of their kinetic energy on the adsorbate. Modes against the surface are rough, and those under 100 cm⁻¹ aren't listed.", "free_per_cm": [860, 828, 718, 537, 518, 509, 451, 339, 217], "adsorbed_per_cm": [810, 774, 676, 574, 566, 503, 491, 439, 231, 223, 173, 160, 134, 129], "change_of_zero_point_energy_on_adsorption_eV": 0.05}, "other_relaxed_structures": [{"binding": "1 of its F is bonded to 1 Ir of the surface.", "closest_bonds": ["adsorbate F (which had bonds to 1 S) to surface Ir, 2.20 Å"], "energy_from_the_same_zero_eV": -0.62}], "structure": {"about": "In Å, from the slab's nearest atom, with z along the outward normal.", "cell_ang": [[10.844, 0.0, 0.0], [-5.422, 9.391, 0.0], [0.0, 0.0, 29.0]], "adsorbate": ["S -0.12 0.06 2.23", "F -1.21 0.71 3.14", "F 0.92 -0.56 3.23", "F 0.69 1.47 2.46", "F -0.98 -1.32 2.45"], "nearest_atoms_of_the_slab": ["Ir 0.00 0.00 0.00", "O 2.78 1.56 0.95", "O 0.03 -3.18 0.95", "O -2.71 1.56 0.97", "Ir -1.40 -2.34 -0.24", "Ir 1.33 2.38 -0.23", "Ir -2.71 -0.09 -0.23", "Ir -1.28 2.39 -0.22", "Ir 2.74 -0.09 -0.22", "Ir 1.44 -2.33 -0.21"]}}, "as_the_other_functionals_relaxed_it": {"rev-vdW-DF2": {"lattice_longer_by_percent": 0.6, "bond_from_its_S_to_Ir_ang": 2.29}, "vdW-DF2": {"lattice_longer_by_percent": 4.0, "binding": "No atom of it is within bonding distance of the surface, and it has no ordinary hydrogen bond.", "distance_from_its_S_to_Ir_ang": 3.48}}, "orbital_levels_from_the_vacuum_eV": {"about": "An empty level within 1.2 eV of the vacuum is left out.", "r²SCAN+rVV10": {"free_adsorbate": {"highest_filled": -8.72, "lowest_empty": -3.04}}}, "runs_below": "They are those on the slab with its adsorbate, and any that ran out of memory. The references' had like inputs, and are left out with their warnings. The first steps were stopped after six on purpose, which the DFT code can call a failure.", "run_times": ["relaxations with a learned potential, and not DFT (73 atoms): 23 s on one shared H100.", "search for poses with the learned potential PET-MAD-S 1.6.0 and D3 (73 atoms): 539 s on 16 vCPUs (Intel Xeon).", "r²SCAN+rVV10 first steps from several poses in the DFT code, 4 runs (73 atoms): 188 to 1,262 s each on 8 vCPUs (AMD EPYC, Intel Xeon).", "r²SCAN+rVV10 relaxation, 3 runs (73 atoms): 167 to 389 s each on 8 vCPUs (AMD EPYC, Intel Xeon).", "r²SCAN+rVV10 forces at displaced structures, for vibrations, in the DFT code (73 atoms): 2,971 s on 8 vCPUs (AMD EPYC).", "r²SCAN+rVV10 single point, 5 runs (73 atoms): 644 to 1,604 s each on 8 vCPUs (Intel Xeon).", "rev-vdW-DF2 relaxation, 2 runs (73 atoms): 153 to 178 s each on 8 vCPUs (AMD EPYC).", "rev-vdW-DF2 single point, 2 runs (73 atoms): 202 to 385 s each on 8 vCPUs (AMD EPYC, Intel Xeon).", "vdW-DF2 relaxation, 2 runs (73 atoms): 269 to 1,332 s each on 8 vCPUs (AMD EPYC, Intel Xeon).", "vdW-DF2 single point, 2 runs (73 atoms): 98 to 219 s each on 16 vCPUs (Intel Xeon)."]}